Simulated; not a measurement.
{"formula": "Pt6In2H", "space_group": "Fm-3m", "property": "electric field gradients and quadrupole couplings", "method": {"name": "r²SCAN", "program": "dft", "known_error": "These runs use's own PAW data, which differ from the ground state's."}, "notes": ["The gradients are for atoms at rest. Vzz is the tensor's principal value of largest size.", "Spin–orbit coupling is left out, which can move the gradients at and beside Pt and In. In our tests it moved some heavy elements' by next to nothing, and Bi's in Bi₂Se₃ by over half.", "We haven't compared a gradient at Pt with measurement, so the known error doesn't cover it.", "Our tests had no ²H."], "structure": {"cell": {"a": 8.088}, "sites": [["Pt", "24e", 0.2528, 0, 0], ["In", "8c", 0.25, 0.25, 0.25], ["H", "4a", 0, 0, 0]], "relaxed_in": "r²SCAN", "starting_structure": "a calculated one from the Alexandria database"}, "values": {"sites": {"Pt": {"Vzz_1e21_V_per_m2": -5.31, "asymmetry": 0.0, "Vzz_axis": "along ⟨100⟩ (towards a neighbouring H)"}, "In": {"Vzz_1e21_V_per_m2": 0.0}, "H": {"Vzz_1e21_V_per_m2": 0.0}}}, "ground_state": {"method": "r²SCAN", "program": "dft", "energy_above_hull_meV_per_atom": 21, "magnetic_order": "none"}, "notes_on_the_results": {"notes": ["Among the atoms of Pt, Vzz lies along 3 different directions.", "By Löwdin's projections in the DFT code, Pt's d orbitals hold 9.06 electrons, and dxy + dx²−y² − (dxz + dyz)/2 − dz² is +0.09, with z along the axis of Vzz. These counts move charge from anions to cations, so they compare only between sites with like neighbours, and to about 0.03 electron. A positive imbalance makes Vzz more positive, but uneven p orbitals, which aren't counted, often outweigh it.", "The gradient at Pt is what is left of large parts that cancel.", "The remaining notes are on the crystal's structure and ground state.", "Spin–orbit coupling takes the ground state's density of states at the Fermi level from 0.52 to 0.40 per eV per atom."]}, "run_times": {"this_property": ["r²SCAN single point with electric field gradients (9 atoms, 14×14×14 k-mesh): 29 s on 4 vCPUs (Intel Xeon).", "r²SCAN single point with electric field gradients on a coarser k-mesh as a check (9 atoms, 11×11×11 k-mesh): 14 s on 4 vCPUs (Intel Xeon).", "r²SCAN single point (9 atoms, 9×9×9 k-mesh): 5 s on 4 vCPUs (AMD EPYC).", "Together these used 3.2 vCPU-minutes."]}}